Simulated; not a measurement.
{"formula": "SrCaZnSb2", "space_group": "Cmc2_1", "property": "surface energy and band edges", "of": {"face": "(0 2 1)", "terminations": ["half a plane of Sr, with Sb at 0.16 Å and Ca at 0.49 Å beneath it as cut", "half a plane of Sr, with Sb at 1.66 Å beneath it as cut"]}, "method": {"name": "r²SCAN+rVV10 on a slab", "program": "dft"}, "notes": ["The cut leaves half of one plane on each side, and a face that ends in a whole plane can have very different values.", "The slab's two sides differ, so its energy and stress are their means, and any pair of numbers is in the order of the terminations.", "The slab is bare and stoichiometric. A learned potential (PET-OMat) chose its cut.", "The values leave out spin–orbit coupling.", "The remaining notes are on the crystal's structure and ground state.", "With spin–orbit coupling a gap in r²SCAN+rVV10 is usually too narrow, so it needn't be nearer the real one than the gap without."], "caution": "Some of these results are doubtful; see the notes after them.", "structure": {"cell": {"a": 4.585, "b": 17.621, "c": 7.234}, "sites": [["Sr", "4a", 0, 0.202, 0], ["Ca", "4a", 0, 0.0168, 0.282], ["Zn", "4a", 0, 0.41, 0.1233], ["Sb", "4a", 0, 0.1629, 0.5261], ["Sb", "4a", 0, 0.4365, 0.5027]], "relaxed_in": "r²SCAN+rVV10", "starting_structure": "a calculated one from the Open Quantum Materials Database", "slab": {"atoms": 80, "thickness_A": 22.4, "surface_cell": {"a": 9.17, "b": 11.63, "gamma": 101.4}}}, "values": {"mean_surface_energy_J_per_m2": null, "ionisation_energy_eV": null, "electron_affinity_eV": null}, "ground_state": {"method": "r²SCAN+rVV10", "program": "dft", "energy_above_hull_meV_per_atom": 0, "magnetic_order": "none"}, "notes_on_the_results": {"notes": ["As cut, the slab has an electric field inside, from a polar cut or from charge that passes between its sides, and it wasn't relaxed. Another termination of this face needn't have one. Such a field tilts a slab's levels, and makes its energy depend on its thickness. So its figures are unreliable, and none is given as a value.", "The cut breaks 7.7 Sr–Sb (3.31 to 3.87 Å), 5.7 Ca–Sb (3.12 to 3.16 Å) and 1.9 Zn–Sb (2.84 Å) bonds per nm², besides 3.8 Ca–Zn (3.61 Å), 2.9 Sr–Ca (3.85 Å), 1.9 Ca–Ca (3.67 Å) and 1.0 Sr–Zn (3.77 Å) contacts, for the two new faces together.", "The remaining notes are on the crystal's structure and ground state.", "In r²SCAN+rVV10, a gap as narrow as this crystal's is often half the real one, or less."], "on_the_method": {"known_error": "None applies, since it gives no value."}}, "run_times": {"this_property": ["The learned potential PET-OMat, first guess at the structure, which DFT may not use (10 atoms): 9 s on 4 vCPUs (AMD EPYC).", "The learned potential PET-OMat, screening and relaxations of candidate slabs, 4 runs (at most 128 atoms): from 29 s (1 face) to 4.7 min (13 faces) on 16 vCPUs, summing to 7.2 min.", "r²SCAN+rVV10 single point, 19 runs: from 15 s (20 atoms, 80 k-points) to 7.5 min (80 atoms, 30 k-points, cell with vacuum) on 16 vCPUs (AMD EPYC), summing to 32 min.", "r²SCAN+rVV10 single point, 5 runs: from 21 s (10 atoms, 140 k-points) to 41 s (10 atoms, 147 k-points) on 4 vCPUs (AMD EPYC), summing to 2.2 min.", "r²SCAN+rVV10 relaxation in a fixed cell, 4 runs (cell with vacuum): from 19 s (20 atoms, 20 k-points, 4 steps) to 3.0 min (80 atoms, 8 k-points, 5 steps) on 16 vCPUs (AMD EPYC), summing to 4.6 min.", "r²SCAN+rVV10 single point with band energies, 2 runs (cell with vacuum): 53 s (30 atoms, 28 k-points, bands at 22 k-points) and 4.4 min (80 atoms, 8 k-points, bands at 14 k-points) on 16 vCPUs (AMD EPYC).", "r²SCAN+rVV10 single point with band energies, 2 runs (10 atoms, bands at 1 k-point): 9 s (48 k-points) and 12 s (80 k-points) on 4 vCPUs (AMD EPYC).", "HSE06 single point with band energies (10 atoms, 48 k-points, bands at 1 k-point): 26 s on 16 vCPUs (AMD EPYC).", "HSE06 single point, 2 runs (cell with vacuum): 43 s (20 atoms, 12 k-points) and 2.2 min (50 atoms, 3 k-points) on 16 vCPUs (AMD EPYC).", "Together these used 14 vCPU-hours.", "These runs were for 6 cuts of its faces together."]}}